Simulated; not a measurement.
{"formula": "Y4Rh2Ga", "space_group": "R-3m", "property": "orbital make-up of the electronic states", "method": {"name": "r²SCAN, with Löwdin's projections of the states", "program": "our DFT code", "known_error": "In our tests on 61 crystals, our DFT code and VASP agreed within 0.05 eV on a centre and 1 point on a share nine times in ten, but another choice of orbitals often changes a share by 10 to 60% of itself, and typically moves a centre by 0.1 eV, or by 0.3 for an early metal's d and 0.7 for a metal's p."}, "notes": ["Our DFT code projects the states on free atoms' orbitals, made orthogonal by Löwdin's method, and our own script averages over energy, so counts and shares are approximate.", "A shell's centre is the mean energy of the middle 80% of its filled states, over all its element's atoms, and its marks are the means around their 10% and 90% points. Its count includes its share of the bonds, so a formally empty shell has one too.", "Energies are from the Fermi level, and states are counted down to −12 eV, or −17 for Y 4d, Ga 4s and Ga 4p. A shell may have gaps between its marks, so its centre is a mean and needn't be a level. Weight in a distant band can pull a mark far out, and the centre too.", "Densities of states are of both spins, and are converged to about 5%, except beside narrow peaks and in dips. Those at the Fermi level are averaged over about 0.1 eV, so beside a steep edge they take in its tail.", "The rest of the states lies in shells that aren't named, such as most elements' outer s, or in no orbital, as between the atoms. Most metals' empty p shells aren't projected on, so their neighbours' counts and shares take in part of that weight.", "The d shell of Y is wide enough to take in part of the neighbours' states, so its weight in the filled states and at the Fermi level can be too high."], "values": {"filled_shells": {"Y 4d": {"electrons_per_atom": 2.0, "centre_eV": -1.97, "lower_mark_eV": -3.9, "upper_mark_eV": -0.3}, "Rh 4d": {"electrons_per_atom": 8.4, "centre_eV": -2.43, "lower_mark_eV": -3.0, "upper_mark_eV": -1.7}, "Ga 4s": {"electrons_per_atom": 1.2, "centre_eV": -6.32, "lower_mark_eV": -7.2, "upper_mark_eV": -2.1}, "Ga 4p": {"electrons_per_atom": 2.4, "centre_eV": -2.01, "lower_mark_eV": -3.8, "upper_mark_eV": -0.3}}, "states_at_the_fermi_level_per_eV_per_atom": 0.56, "mean_states_per_eV_per_atom_in_ranges_from_the_fermi_level": {"−1.5 to 0 eV": 0.58, "−0.3 to 0 eV": 0.64, "0 to 0.3 eV": 0.46, "0 to 1.5 eV": 0.79}, "shares_at_the_fermi_level_percent": {"Y 4d": 55, "Rh 4d": 14, "Ga 4p": 14, "Ga 4s": 1, "the rest": 15}, "states_at_the_fermi_level_per_eV_per_atom_of_its_element": {"Y 4d": 0.54, "Rh 4d": 0.28, "Ga 4s": 0.059, "Ga 4p": 0.53}}, "structure": {"cell": {"a": 4.882, "c": 23.723}, "sites": [["Y", "6c", 0, 0, 0.1282], ["Y", "6c", 0, 0, 0.3798], ["Rh", "6c", 0, 0, 0.2516], ["Ga", "3a", 0, 0, 0]], "relaxed_in": "r²SCAN", "starting_structure": "a calculated one from the Alexandria database"}, "ground_state": {"method": "r²SCAN", "program": "our DFT code", "energy_above_hull_meV_per_atom": 85, "magnetic_order": "none"}, "notes_on_the_results": {"notes": ["Within 1.5 eV of the Fermi level the density of states, per eV and atom and averaged over about 0.1 eV, is highest (1.23) at +1.25 eV. Within 1.5 eV of the Fermi level it is lowest (0.40) at −1.10 eV."]}, "run_times": {"this_property": ["Our DFT code, r²SCAN single point with density of states (7 atoms, 9×9×9 k-mesh, 16×16×16 k-mesh for the density of states): 41 s on 16 vCPUs (Intel Xeon)."]}}